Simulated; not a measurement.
{"title": "Infrared bands before and after a step. Co-reactant's ligand exchange, on α-cristobalite SiO₂(101) with 4.9 single silanols per nm²: first MoCl₅ binds at O–H and loses Cl as HCl; and in this step N₂H₄ replaces the grafted group's Cl with NHNH₂, releasing HCl", "sort": "co-reactant's ligand exchange", "process": "Steps of this sort occur in a co-reactant's half-cycle of atomic layer deposition. These molecules and this surface are one of many combinations that were calculated for comparison, and need not be a working process.", "equation": "O–MoCl₄* + N₂H₄ → O–MoCl₃(NHNH₂)* + HCl", "notation": "A star marks what is bound to the surface. The atoms before a grafted atom count the surface's hydrogens that its ligands have taken, and it may be bonded to more.", "surface": "α-cristobalite SiO₂(101) with 4.9 single silanols per nm², carrying the product of O–H* + MoCl₅ → O–MoCl₄* + HCl. Its Mo atom is bonded to one O of the face's own", "molecules": ["MoCl₅, molybdenum pentachloride", "N₂H₄, hydrazine", "HCl, hydrogen chloride"], "series": [{"series": "on several surfaces: first MoCl₅ binds at X–H and loses Cl as HCl; and in this step N₂H₄ replaces the grafted group's Cl with NHNH₂, releasing HCl", "what_changes": "the surface", "here": "α-cristobalite SiO₂(101) with 4.9 single silanols per nm²"}, {"series": "on α-cristobalite SiO₂(101) with 4.9 single silanols per nm²: first MCl₅ binds at O–H and loses Cl as HCl; and in this step N₂H₄ replaces the grafted group's Cl with NHNH₂, releasing HCl", "what_changes": "the central atom M", "here": "Mo"}, {"series": "on α-cristobalite SiO₂(101) with 4.9 single silanols per nm²: first a precursor of Mo binds at O–H and loses Cl as HCl; and in this step N₂H₄ replaces the grafted group's Cl with NHNH₂, releasing HCl", "what_changes": "the rest of the precursor", "here": "MoCl₅"}, {"series": "on α-cristobalite SiO₂(101) with 4.9 single silanols per nm²: first MoCl₅ binds at O–H and loses Cl as HCl; and in this step HY replaces the grafted group's Cl with Y, releasing HCl", "what_changes": "the molecule HY", "here": "N₂H₄"}], "method": {"structures": "The slab was cut from the bulk crystal, with two sheets of tetrahedra. Its lowest layers are held at the bulk's places, and their cut bonds are capped with H. Its top was annealed with the learned potential PET-MAD-S 1.6, and r²SCAN+rVV10 then chose among several forms. The cell has r²SCAN+rVV10's own lattice constants. A learned potential (or in a few steps a rule) proposed the step's product, and r²SCAN+rVV10 in our DFT code relaxed it and the surface before the step. Lower forms may exist. The periodic cell is 12.86 by 12.86 Å at 99°, with about 10 Å of vacuum along z. For this record each method relaxed all but the 40 held atoms again, in that same cell, by our quasi-Newton optimiser on VASP's forces, to 0.015 eV/Å unless a doubt says otherwise.", "dft": "Plane-wave PAW DFT in VASP 6.6.1, with a cutoff of 520 eV, the Γ point alone, Gaussian smearing of 0.01 eV, a dipole correction, and no spin unless a note says so. A value is r²SCAN+rVV10's unless it names another method.", "vibrations": "Each method's force constants are from central differences of its forces, at ±0.03 Å, or ±0.015 Å for an H on C, N, O, F or another H. Only the atoms whose positions are listed move: the added and the reacting groups, some other groups whose bond to H the step stretches, shortens or turns, and some of the atoms that hold them. The others are held in place, and atoms that a translation of the slab relates share their constants.", "bands": "A band gathers nearby modes with one assignment, and gives their summed intensity and their mean wavenumber, weighted by the intensities of r²SCAN+rVV10's modes. Another method's modes, and those with every moving H replaced by D, are matched by overlap, and left out where that is poor. Modes under 300 cm⁻¹ aren't given, nor the slab's own, nor most that are dark because like groups move out of phase. A band's coupling is the kinetic energy that the held neighbours would have as free masses, as a share of its own. It's stated from 4%, where the band is less sure, and the band is left out from 8%, or from 30% for a ligand's own motion. Some that are given still lie among the slab's own phonons, and would mix with them.", "assignments": "Our code makes the assignments, by each bond's share of the potential energy and the bends' kinetic energies. Shares are rough for bends, and for bonds in a ring or a bridge, so a name with a share under half is unsure too. “On” lists a group's bonded neighbours, and a dash says nothing of a bond's order. Symmetric and antisymmetric compare a bridge's bonds to like atoms, and otherwise the like bonds of the atom that is named first. A skeletal bend changes the directions of the named atom's bonds to heavy atoms. Its share is scaled down above 1100 cm⁻¹, where such motion is mostly recoil. A group is called hydrogen-bonded if its H points towards a C, N, O or F within 2.2 Å, and weakly so within 2.6 Å. Those limits are 2.3 and 2.9 Å for a heavier chalcogen or halogen, and 1.8 and 2.05 Å for a hydride. A force constant is the Cartesian one between the bond's two atoms, along the bond, and not a valence one.", "intensities": "An intensity is the usual double-harmonic one, per mole of cells, for only the named directions of the field. The normal one is from the slope of the whole cell's dipole, so it includes the slab's screening, and is that for a field in the vacuum. That slope is found from the forces in fields of ±0.1 V/Å in PBEsol, and otherwise from the displacements. No in-plane one is given for a structure with spin, a gap under 0.5 eV or Born charges that failed our checks, where a band that looks weak may be strong for a field along the surface.", "anharmonicity": "“With anharmonicity” is an estimate for stretches of H, which takes each bond as a Morse oscillator whose exponent is from DFT's forces at ±0.06 Å, with one exponent for all of a carbon's H. It's rough for hydrogen-bonded groups."}, "known_errors": ["Against 27 measured bands of groups on oxides and nitrides, mostly as powders or films, r²SCAN+rVV10's wavenumbers (with anharmonicity for stretches of H, and otherwise harmonic) are a median 1.5% off, or 27 cm⁻¹, with 11 too high. 25 are within 6%, and the worst is 9% off. Of 24 differences of 20 cm⁻¹ or more between like bands, 19 have the right sign, and their median error is 60%. 2 more measured bands couldn't be matched with a calculated one. 1 hadn't finished, and couldn't turn the verdict. That missed our marks, which were a median of 2.5%, nine in ten within 6%, four signs in five, and differences to 50%.", "Intensities weren't checked on surfaces. In 21 measured bands of 8 small gases, r²SCAN+rVV10's are a median 18% off, and lie between 0.7 and 1.6 times the measured ones, which are themselves unsure by 10 to 20%.", "On 10 structures, letting one more shell of atoms move moved the bands above 1200 cm⁻¹ by a median of under 0.1% (at most 0.9%), and moved or split the lower ones by a median 0.7% (at most 7.4%). The former's intensities of over 10 km/mol changed by a median of under 1% (at most 87%).", "On 10 structures, a cutoff of 800 eV with finer grids (or on a metal a finer k-mesh and semicore shells) moved the bands above 1200 cm⁻¹ by a median 0.4% (at most 0.9%), and moved or split the lower ones by a median 0.2% (at most 2.1%). The former's intensities of over 10 km/mol changed by a median 3% (at most 25%).", "Wavenumbers are unscaled, and are for this one structure at rest, with its periodic images moving in phase. Overtones, Fermi resonances, line widths, temperature, other conformers and sites, and coupling to groups that are held are all left out."], "before_the_step": {"moving_atoms": "MoSi₃H₂O₃Cl₄", "modes_given": "10 of 39", "bands": [{"assignment": "O–H stretch of weakly hydrogen-bonded OH on Si", "at": "O105", "modes": 1, "harmonic_per_cm": {"r²SCAN+rVV10": 3677, "rev-vdW-DF2": 3529, "PBEsol": 3479}, "with_anharmonicity_per_cm": 3467, "harmonic_with_D_per_cm": 2678, "bond_Å": {"r²SCAN+rVV10": 0.968, "rev-vdW-DF2": 0.979, "PBEsol": 0.984}, "force_constant_eV_per_Å2": 46.1, "hydrogen_bond": "2.33 Å from H to Cl"}, {"assignment": "O–H stretch of hydrogen-bonded OH on Si", "at": "O106", "modes": 1, "harmonic_per_cm": {"r²SCAN+rVV10": 3635, "rev-vdW-DF2": 3485, "PBEsol": 3428}, "with_anharmonicity_per_cm": 3418, "harmonic_with_D_per_cm": 2649, "bond_Å": {"r²SCAN+rVV10": 0.969, "rev-vdW-DF2": 0.981, "PBEsol": 0.985}, "force_constant_eV_per_Å2": 45.4, "hydrogen_bond": "2.28 Å from H to Cl"}, {"assignment": "Si–O stretch of OH on Si", "at": "O105 O106", "share_percent": 53, "mixed_with": "motion of the slab's own bonds (21%); bend of OH on Si (18%)", "modes": 2, "harmonic_per_cm": {"r²SCAN+rVV10": 968, "rev-vdW-DF2": 947, "PBEsol": 955}, "range_per_cm": [963, 969], "bond_Å": {"r²SCAN+rVV10": 1.623, "rev-vdW-DF2": 1.637, "PBEsol": 1.633}, "force_constant_eV_per_Å2": 27.1}, {"assignment": "Mo–O stretch of O on Mo and Si", "at": "O98", "share_percent": 40, "mixed_with": "Si–O stretch of O on Mo and Si (34%)", "modes": 1, "harmonic_per_cm": {"r²SCAN+rVV10": 958, "rev-vdW-DF2": 928, "PBEsol": 953}, "bond_Å": {"r²SCAN+rVV10": 1.791, "rev-vdW-DF2": 1.803, "PBEsol": 1.792}, "force_constant_eV_per_Å2": 28.7}, {"assignment": "Si–O stretch of OH on Si", "at": "O105", "share_percent": 44, "mixed_with": "bend of OH on Si (30%); motion of the slab's own bonds (16%)", "modes": 1, "harmonic_per_cm": {"r²SCAN+rVV10": 912, "rev-vdW-DF2": 887, "PBEsol": 903}, "bond_Å": {"r²SCAN+rVV10": 1.624, "rev-vdW-DF2": 1.638, "PBEsol": 1.633}, "force_constant_eV_per_Å2": 27.0}, {"assignment": "bend of OH on Si", "at": "O106", "share_percent": 49, "mixed_with": "Si–O stretch of OH on Si (33%)", "modes": 1, "harmonic_per_cm": {"r²SCAN+rVV10": 897, "rev-vdW-DF2": 877, "PBEsol": 892}}, {"assignment": "torsion of OH on Si", "at": "O106", "modes": 1, "harmonic_per_cm": {"r²SCAN+rVV10": 519, "rev-vdW-DF2": 486, "PBEsol": 528}, "harmonic_with_D_per_cm": 381}, {"assignment": "antisymmetric Mo–Cl stretch of Cl on Mo", "at": "Cl115 Cl116", "modes": 1, "harmonic_per_cm": {"r²SCAN+rVV10": 433, "rev-vdW-DF2": 421, "PBEsol": 435}, "harmonic_with_D_per_cm": 434, "bond_Å": {"r²SCAN+rVV10": 2.246, "rev-vdW-DF2": 2.254, "PBEsol": 2.236}, "force_constant_eV_per_Å2": 14.7}, {"assignment": "symmetric Mo–Cl stretch of Cl on Mo", "at": "Cl114 Cl115 Cl116", "modes": 1, "harmonic_per_cm": {"r²SCAN+rVV10": 401, "rev-vdW-DF2": 391, "PBEsol": 403}, "harmonic_with_D_per_cm": 402, "bond_Å": {"r²SCAN+rVV10": 2.255, "rev-vdW-DF2": 2.262, "PBEsol": 2.244}, "force_constant_eV_per_Å2": 13.9}], "strongest_left_out_for_their_coupling": ["Si–O stretch of O on Mo and Si", "skeletal bend at Mo on four Cl and O"], "agreement": "rev-vdW-DF2's wavenumbers lie a mean 3.3% below r²SCAN+rVV10's, and it agrees on the order of 8 of 8 pairs of bands 20 to 200 cm⁻¹ apart. PBEsol's wavenumbers lie a mean 1.3% below r²SCAN+rVV10's, and it agrees on the order of 8 of 8 pairs of bands 20 to 200 cm⁻¹ apart.", "positions_Å": "Si74 1.21 10.54 11.00; Si81 5.11 12.21 11.52; Si82 1.33 15.44 11.54; O98 1.30 11.22 12.53; H102 4.49 11.80 13.64; O105 4.91 11.37 12.89; O106 0.93 14.82 12.99; H109 1.57 14.34 13.53; Mo112 1.12 11.02 14.30; Cl113 2.69 12.77 14.75; Cl114 -0.40 9.32 14.10; Cl115 2.50 9.65 15.42; Cl116 -0.42 12.27 15.36"}, "after_the_step": {"moving_atoms": "MoSi₃N₂H₅O₃Cl₃", "modes_given": "22 of 51", "bands": [{"assignment": "antisymmetric N–H stretch of weakly hydrogen-bonded NH₂ on N", "at": "N118", "modes": 1, "harmonic_per_cm": {"r²SCAN+rVV10": 3591, "rev-vdW-DF2": 3477, "PBEsol": 3479}, "with_anharmonicity_per_cm": 3427, "harmonic_with_D_per_cm": 2665, "normal_intensity_km_per_mol": {"r²SCAN+rVV10": 0.9, "rev-vdW-DF2": 1.0, "PBEsol": 1.3}, "bond_Å": {"r²SCAN+rVV10": 1.012, "rev-vdW-DF2": 1.022, "PBEsol": 1.024}, "force_constant_eV_per_Å2": 41.9, "hydrogen_bond": "2.39 Å from H to O"}, {"assignment": "O–H stretch of hydrogen-bonded OH on Si", "at": "O105 O106", "modes": 2, "harmonic_per_cm": {"r²SCAN+rVV10": 3583, "rev-vdW-DF2": 3429, "PBEsol": 3368}, "range_per_cm": [3561, 3584], "with_anharmonicity_per_cm": 3358, "harmonic_with_D_per_cm": 2612, "bond_Å": {"r²SCAN+rVV10": 0.973, "rev-vdW-DF2": 0.985, "PBEsol": 0.99}, "force_constant_eV_per_Å2": 44.0, "hydrogen_bond": "2.28 Å from H to Cl"}, {"assignment": "N–H stretch of NH on Mo and N", "at": "N117", "share_percent": 77, "mixed_with": "symmetric N–H stretch of weakly hydrogen-bonded NH₂ on N (23%)", "modes": 1, "harmonic_per_cm": {"r²SCAN+rVV10": 3431, "rev-vdW-DF2": 3311, "PBEsol": 3324}, "with_anharmonicity_per_cm": 3267, "harmonic_with_D_per_cm": 2509, "normal_intensity_km_per_mol": {"r²SCAN+rVV10": 4.8, "rev-vdW-DF2": 1.2, "PBEsol": 0.1}, "bond_Å": {"r²SCAN+rVV10": 1.02, "rev-vdW-DF2": 1.031, "PBEsol": 1.032}, "force_constant_eV_per_Å2": 39.3}, {"assignment": "symmetric N–H stretch of weakly hydrogen-bonded NH₂ on N", "at": "N118", "share_percent": 77, "mixed_with": "N–H stretch of NH on Mo and N (23%)", "modes": 1, "harmonic_per_cm": {"r²SCAN+rVV10": 3427, "rev-vdW-DF2": 3325, "PBEsol": 3261}, "with_anharmonicity_per_cm": 3261, "harmonic_with_D_per_cm": 2474, "normal_intensity_km_per_mol": {"r²SCAN+rVV10": 24, "rev-vdW-DF2": 22, "PBEsol": 34}, "bond_Å": {"r²SCAN+rVV10": 1.014, "rev-vdW-DF2": 1.024, "PBEsol": 1.029}, "force_constant_eV_per_Å2": 41.3, "hydrogen_bond": "2.31 Å from H to O"}, {"assignment": "scissor of NH₂ on N", "at": "N118", "modes": 1, "harmonic_per_cm": {"r²SCAN+rVV10": 1649, "rev-vdW-DF2": 1603, "PBEsol": 1591}}, {"assignment": "bend of NH on Mo and N", "at": "N117", "share_percent": 63, "mixed_with": "rock of NH₂ on N (34%)", "modes": 1, "harmonic_per_cm": {"r²SCAN+rVV10": 1488, "rev-vdW-DF2": 1445, "PBEsol": 1425}, "normal_intensity_km_per_mol": {"r²SCAN+rVV10": 0.0, "rev-vdW-DF2": 0.0, "PBEsol": 0.0}}, {"assignment": "N–N stretch of NH₂ on N", "at": "N118", "modes": 1, "harmonic_per_cm": {"r²SCAN+rVV10": 1287, "rev-vdW-DF2": 1249, "PBEsol": 1287}, "harmonic_with_D_per_cm": 1316, "bond_Å": {"r²SCAN+rVV10": 1.332, "rev-vdW-DF2": 1.344, "PBEsol": 1.335}, "force_constant_eV_per_Å2": 35.1}, {"assignment": "rock of NH₂ on N", "at": "N118", "share_percent": 67, "mixed_with": "bend of NH on Mo and N (32%)", "modes": 1, "harmonic_per_cm": {"r²SCAN+rVV10": 1221, "rev-vdW-DF2": 1187, "PBEsol": 1178}, "harmonic_with_D_per_cm": 890, "normal_intensity_km_per_mol": {"r²SCAN+rVV10": 0.8, "rev-vdW-DF2": 0.2, "PBEsol": 0.6}}, {"assignment": "Si–O stretch of OH on Si", "at": "O105 O106", "share_percent": 46, "mixed_with": "motion of the slab's own bonds (18%); bend of OH on Si (17%)", "modes": 2, "harmonic_per_cm": {"r²SCAN+rVV10": 989, "rev-vdW-DF2": 967, "PBEsol": 976}, "range_per_cm": [982, 994], "bond_Å": {"r²SCAN+rVV10": 1.615, "rev-vdW-DF2": 1.629, "PBEsol": 1.626}, "force_constant_eV_per_Å2": 28.3}, {"assignment": "Si–O stretch of O on Mo and Si", "at": "O98", "share_percent": 41, "mixed_with": "Si–O stretch of OH on Si (20%); Mo–O stretch of O on Mo and Si (18%)", "modes": 1, "harmonic_per_cm": {"r²SCAN+rVV10": 989, "rev-vdW-DF2": 958, "PBEsol": 980}, "harmonic_with_D_per_cm": 987, "bond_Å": {"r²SCAN+rVV10": 1.63, "rev-vdW-DF2": 1.643, "PBEsol": 1.636}, "force_constant_eV_per_Å2": 21.2}, {"assignment": "Si–O stretch of OH on Si", "at": "O105", "share_percent": 54, "mixed_with": "bend of OH on Si (25%); motion of the slab's own bonds (17%)", "modes": 1, "harmonic_per_cm": {"r²SCAN+rVV10": 930, "rev-vdW-DF2": 905, "PBEsol": 920}, "bond_Å": {"r²SCAN+rVV10": 1.618, "rev-vdW-DF2": 1.632, "PBEsol": 1.627}, "force_constant_eV_per_Å2": 27.9}, {"assignment": "bend of OH on Si", "at": "O106", "share_percent": 67, "mixed_with": "Si–O stretch of OH on Si (20%)", "modes": 1, "harmonic_per_cm": {"r²SCAN+rVV10": 883, "rev-vdW-DF2": 880, "PBEsol": 895}}, {"assignment": "bend of NH on Mo and N", "at": "N117", "share_percent": 79, "modes": 1, "harmonic_per_cm": {"r²SCAN+rVV10": 745, "rev-vdW-DF2": 722, "PBEsol": 721}, "harmonic_with_D_per_cm": 585}, {"assignment": "Mo–N stretch of NH on Mo and N", "at": "N117", "share_percent": 59, "modes": 1, "harmonic_per_cm": {"r²SCAN+rVV10": 513, "rev-vdW-DF2": 563, "PBEsol": 574}, "harmonic_with_D_per_cm": 474, "bond_Å": {"r²SCAN+rVV10": 1.973, "rev-vdW-DF2": 1.96, "PBEsol": 1.943}, "force_constant_eV_per_Å2": 9.3}, {"assignment": "wag of NH₂ on N", "at": "N118", "share_percent": 50, "mixed_with": "antisymmetric Mo–Cl stretch of Cl on Mo (16%); skeletal bend at Mo on three Cl, N and O (16%)", "modes": 1, "harmonic_per_cm": {"r²SCAN+rVV10": 458, "rev-vdW-DF2": 475, "PBEsol": 479}}, {"assignment": "antisymmetric Mo–Cl stretch of Cl on Mo", "at": "Cl115 Cl116", "share_percent": 74, "modes": 1, "harmonic_per_cm": {"r²SCAN+rVV10": 421, "rev-vdW-DF2": 418, "PBEsol": 431}, "normal_intensity_km_per_mol": {"r²SCAN+rVV10": 0.0, "rev-vdW-DF2": 0.7, "PBEsol": 2.0}, "bond_Å": {"r²SCAN+rVV10": 2.264, "rev-vdW-DF2": 2.266, "PBEsol": 2.246}, "force_constant_eV_per_Å2": 14.1}, {"assignment": "symmetric Mo–Cl stretch of Cl on Mo", "at": "Cl115 Cl116", "share_percent": 73, "coupling_percent": 13, "modes": 1, "harmonic_per_cm": {"r²SCAN+rVV10": 378, "rev-vdW-DF2": 374, "PBEsol": 386}, "harmonic_with_D_per_cm": 376, "bond_Å": {"r²SCAN+rVV10": 2.281, "rev-vdW-DF2": 2.282, "PBEsol": 2.262}, "force_constant_eV_per_Å2": 13.2}], "strongest_left_out_for_their_coupling": ["skeletal bend at Mo on three Cl, N and O", "Mo–O stretch of O on Mo and Si"], "agreement": "rev-vdW-DF2's wavenumbers lie a mean 1.5% below r²SCAN+rVV10's, and it agrees on the order of 22 of 23 pairs of bands 20 to 200 cm⁻¹ apart. PBEsol's wavenumbers lie a mean 0.3% below r²SCAN+rVV10's, and it agrees on the order of 23 of 23 pairs of bands 20 to 200 cm⁻¹ apart.", "positions_Å": "Si74 1.23 10.56 11.04; Si81 5.09 12.22 11.55; Si82 1.34 15.42 11.56; O98 1.35 11.22 12.52; H102 4.27 11.81 13.60; O105 4.87 11.43 12.94; O106 0.97 14.81 13.01; H109 1.60 14.29 13.54; Mo112 0.76 11.14 14.29; Cl113 2.55 12.69 14.84; Cl115 1.72 9.46 15.45; Cl116 -0.80 12.63 15.03; N117 -0.79 9.96 13.96; N118 -0.88 8.65 13.74; H120 -1.73 10.35 14.07; H121 -0.04 8.19 13.42; H122 -1.78 8.29 13.44"}, "difference_spectrum": {"about": "r²SCAN+rVV10's harmonic spectrum of the moving groups alone, after the step less before, for a field along the normal, with Gaussian lines 20 cm⁻¹ wide at half height. These are its largest peaks above 1060 cm⁻¹ that come from the bands given, each as the km/mol of one line of the same height. A band that only shifts makes a loss beside a gain, though one of the two can be too low or too weak to be listed. Gases aren't included. Nor are any groups that were held, whose intensities can change by as much or more, as an adsorbate screens or turns them.", "peaks": [{"per_cm": 3677, "mostly": "O–H stretch of weakly hydrogen-bonded OH on Si"}, {"per_cm": 3635, "mostly": "O–H stretch of hydrogen-bonded OH on Si"}, {"per_cm": 3584, "mostly": "O–H stretch of hydrogen-bonded OH on Si"}, {"per_cm": 3428, "mostly": "symmetric N–H stretch of weakly hydrogen-bonded NH₂ on N"}, {"per_cm": 1649, "mostly": "scissor of NH₂ on N"}, {"per_cm": 1287, "mostly": "N–N stretch of NH₂ on N"}], "held_groups": "By PBEsol's forces in fields of ±0.1 V/Å, and with each bond as a local mode, the held bonds' stretches' summed normal intensity goes from 46 to 50 km/mol for 5 O–H."}, "notes": ["The runs before the step had spin. They started from the moments of our DFT code's search for the lowest electronic state, and r²SCAN+rVV10's held the total moment at 1 μB. No other state was tried in VASP.", "The runs after the step had spin. They started from the moments of our DFT code's search for the lowest electronic state, and r²SCAN+rVV10's held the total moment at 1 μB. No other state was tried in VASP.", "Each run's warm-up is at the atoms' fixed density, where VASP warns that the stress and forces aren't correct. Those forces aren't used."], "run_times": ["r²SCAN+rVV10 relaxation in VASP, after a rough warm-up in PBEsol, 2 runs (116 to 120 atoms): 1,632 to 1,636 s each on 32 vCPUs (AMD EPYC).", "r²SCAN+rVV10 force constants and dipole derivatives by finite differences in VASP, after a rough warm-up in PBEsol, 13 runs (116 to 120 atoms): 2,128 to 20,010 s each on 32 vCPUs (AMD EPYC).", "rev-vdW-DF2 relaxation in VASP, after a rough warm-up in PBEsol, 2 runs (116 to 120 atoms): 3,365 to 5,288 s each on 16 vCPUs (AMD EPYC).", "rev-vdW-DF2 force constants and dipole derivatives by finite differences in VASP, after a rough warm-up in PBEsol, 10 runs (116 to 120 atoms): 2,133 to 12,538 s each on 16 vCPUs (AMD EPYC, Intel Xeon).", "PBEsol relaxation in VASP, after a rough warm-up in PBEsol, 2 runs (116 to 120 atoms): 2,756 to 3,236 s each on 16 vCPUs (AMD EPYC).", "PBEsol force constants and dipole derivatives by finite differences in VASP, after a rough warm-up in PBEsol, 10 runs (116 to 120 atoms): 1,191 to 10,531 s each on 16 vCPUs (AMD EPYC, Intel Xeon).", "PBEsol forces in two fields along the normal in VASP, after a rough warm-up in PBEsol, 2 runs (116 to 120 atoms): 891 to 1,516 s each on 16 vCPUs (AMD EPYC, Intel Xeon)."]}